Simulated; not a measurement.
{"formula": "CaYAgTe2Se", "space_group": "Cmcm", "property": "band gap", "method": {"name": "HSE06, without phonons or spin–orbit coupling, but for the values that name the coupling", "program": "dft", "known_error": "In our tests on 80 compounds of Cu or Ag, HSE06 missed the measured gap by 0.35 eV on average, and was usually too narrow."}, "notes": ["The change that spin–orbit coupling makes to the gap is from HSE06 made self-consistent with it.", "Coordinates of k are in the reciprocal axes of the conventional cell."], "structure": {"cell": {"a": 4.286, "b": 14.223, "c": 10.714}, "sites": [["Ag", "4c", 0, 0.4799, 0.25], ["Ca", "4c", 0, 0.7391, 0.25], ["Y", "4a", 0, 0, 0], ["Te", "8f", 0, 0.3504, 0.0591], ["Se", "4c", 0, 0.0901, 0.25]], "relaxed_in": "r²SCAN+rVV10", "starting_structure": "a calculated one from the Open Quantum Materials Database"}, "values": {"band_gap_eV": 1.49, "gap_type": "indirect", "valence_top_at": "Γ", "conduction_bottom_at": "zone-boundary point k = (0, 1, 0)", "least_direct_gap_eV": 1.79, "least_direct_gap_at": "Γ", "band_gap_with_spin_orbit_eV": 1.31, "least_direct_gap_with_spin_orbit_eV": 1.62}, "ground_state": {"method": "r²SCAN+rVV10", "program": "dft", "energy_above_hull_meV_per_atom": 60, "band_gap_eV": 1.13, "band_gap_with_spin_orbit_eV": 0.97, "magnetic_order": "none"}, "run_times": {"this_property": ["HSE06 single point with band energies (12 atoms, 81 k-points, bands at 4 k-points): 46 s on 16 vCPUs (AMD EPYC).", "HSE06 single point (12 atoms, 12 k-points): 12 s on 16 vCPUs (AMD EPYC).", "HSE06+SOC single point (12 atoms, 12 k-points): 75 s on 16 vCPUs (AMD EPYC).", "Together these used 35 vCPU-minutes."]}}